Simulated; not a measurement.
{"formula": "NbTe4I", "space_group": "P2_1/c", "property": "Bader charges", "method": {"name": "r²SCAN+rVV10, with Bader's analysis of the density", "program": "our DFT code", "known_error": "In our tests on over 100 crystals, our DFT code's and VASP's mean charges of an element differed by 0.01 e in the median, and by about 0.3 e at most, in perchlorates, where our DFT code's match a calculation with all the electrons."}, "notes": ["Sites are numbered by element in the order of the structure's list, and are given only where an element's atoms differ by 0.05 e or more.", "A Bader charge is not an oxidation state: in a salt it's usually smaller, and in an alloy it also counts how the atoms share the space.", "Our own script averages the atoms' charges, and gives any maximum of the density on a bond between two like atoms of a non-metal or metalloid to those atoms.", "The values leave out spin–orbit coupling."], "caution": "The crystal's structure or ground state is in some doubt; see the notes after the results.", "values": {"mean_charges_e": {"Nb": 1.23, "Te": -0.2, "I": -0.43}, "charges_of_unlike_sites_e": {"Te1": -0.28, "Te2": -0.13, "Te3": -0.26, "Te4": -0.16, "Te5": -0.11, "Te6": -0.25, "Te7": -0.29, "Te8": -0.12}, "mean_basin_volumes_Å3": {"Nb": 14.6, "Te": 35.2, "I": 45.2}}, "structure": {"cell": {"a": 7.77, "b": 15.589, "c": 13.456, "beta": 100.23}, "sites": [["Nb", "4e", 0.2423, 0.2429, 0.2449], ["Nb", "4e", 0.246, 0.2488, 0.996], ["Te", "4e", 0.0016, 0.1635, 0.8339], ["Te", "4e", 0.0032, 0.1566, 0.3585], ["Te", "4e", 0.0475, 0.7097, 0.4124], ["Te", "4e", 0.2305, 0.0957, 0.1136], ["Te", "4e", 0.2622, 0.1065, 0.6254], ["Te", "4e", 0.4624, 0.7219, 0.8477], ["Te", "4e", 0.4835, 0.1545, 0.3892], ["Te", "4e", 0.4891, 0.1649, 0.8996], ["I", "4e", 0.1476, 0.535, 0.8894], ["I", "4e", 0.3589, 0.5306, 0.3578]], "relaxed_in": "r²SCAN+rVV10", "starting_structure": "a calculated one from the Materials Project"}, "ground_state": {"method": "r²SCAN+rVV10", "program": "our DFT code", "energy_above_hull_meV_per_atom": 0, "magnetic_order": "none"}, "notes_on_the_results": {"notes": ["The remaining notes are on the crystal's structure and ground state.", "The ground state's band edges weren't searched for again with spin–orbit coupling, so its gap with that may be too wide.", "In r²SCAN+rVV10, a gap as narrow as this crystal's is often half the real one, or less."]}, "run_times": {"this_property": ["Our DFT code, r²SCAN+rVV10 single point with Bader charges (48 atoms, 36 k-points): 74 s on 16 vCPUs (AMD EPYC)."]}}